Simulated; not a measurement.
{"formula": "AlNpF6", "space_group": "Fm-3m", "property": "magnetic ground state among collinear orders", "method": {"name": "r²SCAN+U (U = 1 eV on Np)", "program": "dft", "known_error": "Our tests don't give its error for the magnetic order of a compound of Np or Pu, and it can choose the wrong order, or give one to a crystal that really has none."}, "notes": ["The moments are spins alone, and a site's is that within a sphere whose radius is about 0.4 of its atom's shortest bond.", "The values with spin–orbit coupling rest on a further run, with no atom moved and the spins started along c. All the others leave it out. A small change in an actinide's spin doesn't show that the coupling matters little.", "The moments on neptunium are the spins alone, without the orbital moment, which opposes the spin and is usually as large or larger. The real moments on neptunium, and their order, may be quite different, or they may vanish.", "With spin–orbit coupling a gap in r²SCAN+U is usually too narrow, so it needn't be nearer the real one than the gap without."], "caution": "Some of these results are doubtful; see the notes after them.", "structure": {"cell": {"a": 8.251}, "sites": [["Al", "4a", 0, 0, 0], ["Np", "4b", 0.5, 0.5, 0.5], ["F", "24e", 0.219, 0, 0]], "relaxed_in": "r²SCAN+U (U = 1 eV on Np)", "starting_structure": "a calculated one from the Alexandria database"}, "values": {"magnetic_order": "ferromagnetic", "kind_of_order_is_decided_in_this_method": false, "net_moment_μB_per_formula_unit": 4.0, "magnetisation_T": 0.33, "site_moments_μB": {"Np": 3.46}, "with_spin_orbit": {"sizes_of_spin_moments_μB": {"Np": 3.34}, "net_spin_moment_μB_per_formula_unit": 3.88}, "without_it_on_the_same_k_points": {"sizes_of_spin_moments_μB": {"Np": 3.46}, "net_spin_moment_μB_per_formula_unit": 4.0}, "list_of_orders": [{"order": "spins opposed in 2/3 of the Np–Np pairs at 5.77 Å and 2/3 at 5.90 Å", "energy_meV_per_magnetic_atom": -0.1}, {"order": "parallel spins", "energy_meV_per_magnetic_atom": 0}, {"order": "spins opposed in none of the Np–Np pairs at 5.77 Å and all at 5.90 Å", "energy_meV_per_magnetic_atom": 0.1}, {"order": "spins opposed in 2/3 of the Np–Np pairs at 5.77 Å and 1/3 at 5.90 Å", "energy_meV_per_magnetic_atom": 0.2}]}, "ground_state": {"method": "r²SCAN+U", "program": "dft", "energy_above_hull_meV_per_atom": 113}, "notes_on_the_results": {"notes": ["By their coarse meshes of k-points, the list's energies can be several meV off.", "The lowest orders that were compared lie within 1 meV per magnetic atom of each other, so in this method the crystal would order only below about 10 K, if at all, unless other pairs of spins couple more strongly.", "The magnetic order is undecided, since the lowest states are too close to rank with confidence. One of them has opposed spins and no net moment, and the values are for another.", "This is the lowest state found from four collinear starts. The list's distances and energies, per Np, are from rougher runs with fewer k-points, on the structure relaxed from parallel spins. With the full k-points, and relaxed only where that promised a gain, the best other state lies within 0.1 meV per Np of it.", "An order of the f orbitals strains the crystal by up to 2.3% and shifts atoms by up to 0.03 Å, which is averaged out in the structure that is given.", "The electrons with a U may settle in several states, and this is the lowest that a search found in this cell. The orbitals with a U have less symmetry than the starting structure, and the atoms were free to follow. An order of f orbitals can distort a crystal far more here than it really does. A run that starts from free atoms' orbitals, with high parallel spins, ends instead in another insulating state. That lies 72 meV per atom above the lowest state that a search of the orbitals finds, with both on a starting guess that a learned potential had relaxed and DFT hadn't."]}}